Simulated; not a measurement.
{"material": "amorphous SiO₂/largely crystalline HfO₂ with an oxide layer of 75% V and 25% Y", "family": "dipole layers between amorphous silica and largely crystalline hafnia", "design": {"dopant": "V", "codopant": "Y", "share": 25}, "added_cations_1e14_per_cm2": {"V": 5.44, "Y": 1.81}, "method": "Learned potentials made this structure. NEP89 quenched the two films, and PET-MAD relaxed them, and then, with every mass set to 25 u, melted the middle of the stack at 5000 K, held it at 3200 K for 4.5 ps, cooled it to 1400 K in 9 ps and then to 100 K, and relaxed it. r²SCAN at 500 eV (PAW, Γ point, dipole correction) then relaxed it for up to 12 steps, towards 0.12 eV/Å. Atoms tagged 0 stayed where the potentials put them, and those tagged 2 moved as one body. The undoped stacks' and crystalline oxides' values were calculated beforehand in the DFT code, with the same PAW files. A threshold shift is the vacuum step of a blank, which is the same stack with a layer of HfO₂, less this stack's.", "check_against_measurements": "This method missed its check: for six elements, differences between mean shifts were 0.32 V off, where 0.25 was allowed and predicting no change gives 0.44. That supports a large change's direction, and not its size. The other quantities are unchecked. No measured shift was compared for V. Measured with Y alone, in other stacks: −0.14 V for 0.1 nm of its oxide, and −0.22 V for 0.7 nm (Zheng et al., IEEE Transactions on Electron Devices, 2022).", "limits": "There is no silicon channel, gate metal or fixed charge, and the layer was put at the interface by hand. The potentials have no explicit long-range electrostatics. PET-MAD's energies favour large dipoles more than r²SCAN's do, so it probably exaggerates differences between layers. The slab's free faces can set its gap. The melt's height is fixed by an assumed volume for each oxide, which the added thickness mostly repeats.", "note": "This is one small glass. Its step scatters from glass to glass by 0.6 to 1.2 V, depending on the layer, so only the mean of many is a prediction. A state's shares are as the DFT code divides it among the atoms, and another division would give other shares.", "zero_of_the_shifts": "The blank only adds HfO₂ to HfO₂, which should shift nothing, yet its vacuum step lies 0.26 ± 0.05 V from that of the stack with no layer, for an unknown cause. So the zero of these shifts is unsure by about that much, and those from the blank were mostly more negative than the measured ones.", "threshold_shift_of_all_cells_V": {"mean": -0.318, "standard_error": 0.074, "cells": 126, "mean_from_the_stack_with_no_layer": -0.05}, "r2SCAN": {"vacuum_step_hafnia_less_silica_eV": -2.343, "slab_gap_eV": 1.098, "highest_filled_state_shares": {"O": 0.95, "Si": 0.04, "Hf": 0.0, "V": 0.0, "Y": 0.0}, "lowest_empty_state_shares": {"O": 0.22, "Si": 0.0, "Hf": 0.03, "V": 0.74, "Y": 0.01}, "threshold_shift_V": 0.758, "largest_force_left_eV_per_angstrom": 0.121, "dopants": {"V": {"effective_coordination_number": 4.06, "oxygen_bond_angstrom": 1.749, "share_of_its_oxygens_on_Si": 0.2, "share_of_its_oxygens_on_Hf": 0.64}, "Y": {"effective_coordination_number": 6.71, "oxygen_bond_angstrom": 2.328, "share_of_its_oxygens_on_Si": 0.27, "share_of_its_oxygens_on_Hf": 0.67}}, "Si_O_Si_bridges": 42, "oxygens_on_one_Si": 12, "O_O_bonds": 0}, "structure_from_the_learned_potentials": {"cell_angstrom": [10.5, 10.5, 30.0], "elements": "O O Si O O O O Si O O O Si O O O Si O Si Si O O O O O O O Si O Si Si O O O Si O O Si O Si O Si O O O O Si O O Si O Si O O O O Si O O Si O O Si Si O O Si Si O Si Si O O O Hf O Hf O Hf Hf Hf Hf Hf O O O O O Hf O O O O O O O Hf O Hf O Hf O Hf O O Hf O Hf O Hf O O O Hf O O O O Hf O O O O O Hf O Hf Hf O O O Hf O Hf O O O O Hf O Hf O O O O O O O O V O Y O V O O V O O O O V O O V O O V O Y O", "tags": "01110110011110011111010011011001010100000110011000001100011110110000110111122212122222121112121122212221112212111122212212121121121111112222212111111111111111111111111111", "positions_angstrom": [[8.967, 6.445, 8.352], [8.397, 10.306, 13.812], [8.469, 0.716, 15.173], [5.073, 6.727, 9.894], [9.405, 0.626, 8.238], [7.514, 7.184, 10.23], [9.489, 4.836, 10.572], [9.169, 3.607, 6.483], [5.308, 5.463, 5.524], [0.176, 5.586, 17.899], [5.355, 7.129, 12.277], [6.085, 7.702, 10.885], [3.148, 9.364, 12.639], [7.286, 8.563, 8.116], [1.901, 3.538, 7.765], [0.709, 1.976, 11.096], [7.227, 7.98, 14.433], [1.999, 4.287, 9.168], [8.967, 0.132, 9.698], [2.785, 9.775, 9.995], [4.008, 9.13, 7.605], [3.562, 4.719, 9.349], [6.119, 5.39, 7.957], [0.86, 5.498, 9.025], [4.726, 0.668, 11.524], [3.852, 1.276, 13.961], [3.455, 10.267, 8.6], [8.485, 4.461, 12.955], [3.0, 10.39, 11.476], [6.698, 5.622, 6.405], [3.082, 10.198, 5.443], [1.942, 1.09, 11.687], [2.336, 0.606, 7.776], [7.173, 9.288, 13.428], [7.866, 4.524, 6.058], [2.404, 4.592, 18.99], [9.377, 0.523, 6.611], [7.292, 7.122, 6.049], [1.704, 3.716, 6.162], [3.676, 7.601, 5.309], [1.979, 0.696, 6.182], [9.768, 7.146, 19.896], [4.542, 7.32, 14.774], [3.804, 6.419, 7.489], [4.608, 0.813, 9.123], [1.881, 5.05, 13.893], [5.757, 10.156, 13.756], [8.884, 2.026, 6.159], [8.414, 7.812, 9.026], [9.402, 3.874, 8.068], [4.685, 5.792, 8.68], [0.396, 0.261, 6.034], [1.455, 3.124, 10.188], [2.264, 3.616, 14.559], [2.661, 4.949, 5.6], [9.754, 5.168, 8.973], [0.123, 4.007, 5.801], [0.612, 5.139, 12.862], [5.202, 1.084, 13.104], [3.148, 5.77, 13.175], [5.468, 9.092, 10.166], [7.172, 8.71, 6.482], [9.85, 4.367, 12.112], [7.339, 0.532, 10.004], [8.358, 9.813, 6.113], [4.127, 9.036, 5.988], [3.829, 6.07, 5.906], [2.122, 2.226, 5.606], [4.688, 6.262, 13.437], [5.742, 0.153, 10.144], [5.762, 9.239, 5.816], [9.305, 9.024, 9.653], [7.67, 5.457, 15.523], [3.052, 2.2, 15.7], [3.73, 2.784, 17.686], [3.697, 9.463, 23.156], [0.196, 5.582, 24.636], [1.944, 1.626, 24.259], [3.55, 8.467, 19.132], [7.193, 4.219, 23.166], [5.346, 5.884, 20.474], [1.946, 6.879, 24.264], [8.935, 5.629, 22.684], [7.197, 8.027, 24.691], [8.933, 0.378, 22.673], [0.195, 8.024, 24.687], [7.439, 1.504, 20.514], [0.195, 4.216, 23.161], [7.18, 9.536, 21.072], [8.698, 7.298, 17.494], [8.248, 2.293, 14.997], [5.448, 8.348, 22.875], [5.042, 7.056, 18.712], [1.944, 5.628, 22.681], [3.462, 8.18, 17.022], [8.828, 5.477, 20.561], [7.192, 2.774, 24.688], [7.194, 9.465, 23.156], [8.942, 3.102, 22.872], [6.884, 3.105, 19.466], [8.944, 8.349, 22.872], [0.194, 9.464, 23.157], [7.189, 0.332, 24.63], [0.27, 4.682, 20.909], [7.064, 8.2, 18.652], [1.724, 7.323, 19.232], [8.941, 1.628, 24.258], [5.443, 3.102, 22.875], [1.769, 0.426, 20.463], [5.446, 5.631, 22.682], [2.312, 2.298, 19.987], [3.633, 9.912, 20.886], [7.071, 3.7, 14.074], [0.203, 9.757, 21.072], [3.696, 0.329, 24.629], [1.946, 3.099, 22.869], [0.195, 2.772, 24.682], [8.936, 0.087, 20.391], [5.442, 0.379, 22.671], [3.695, 8.023, 24.686], [7.058, 4.459, 21.093], [1.945, 8.349, 22.872], [5.442, 9.549, 18.992], [5.446, 6.878, 24.269], [9.713, 0.321, 16.104], [2.116, 5.803, 20.584], [5.443, 1.625, 24.259], [8.73, 3.978, 19.182], [7.115, 8.847, 11.929], [0.187, 0.331, 24.629], [5.613, 0.293, 20.562], [6.267, 2.238, 12.934], [0.824, 0.338, 17.192], [5.472, 2.677, 15.54], [3.707, 7.127, 20.79], [9.587, 7.337, 15.004], [7.192, 5.582, 24.646], [8.944, 6.879, 24.268], [3.692, 2.771, 24.688], [3.695, 4.215, 23.163], [1.942, 0.376, 22.676], [5.309, 4.398, 19.089], [3.695, 5.581, 24.638], [3.725, 4.54, 21.064], [1.276, 2.28, 17.084], [1.479, 5.981, 15.22], [2.109, 0.38, 15.703], [10.068, 0.92, 10.58], [0.001, 7.136, 18.339], [7.123, 0.163, 15.988], [0.486, 3.353, 18.816], [1.446, 8.573, 14.478], [5.932, 1.333, 16.481], [6.436, 7.603, 16.764], [4.253, 5.465, 16.659], [3.701, 3.296, 19.246], [0.608, 8.345, 17.067], [5.58, 5.0, 13.831], [4.493, 0.489, 16.568], [4.933, 2.126, 20.069], [0.716, 7.523, 15.447], [6.642, 1.933, 17.918], [7.213, 6.778, 20.104], [7.942, 7.043, 15.741], [10.368, 2.82, 12.175], [2.15, 10.051, 18.707], [4.673, 6.983, 16.595], [10.466, 1.163, 19.332], [3.565, 9.489, 14.718], [8.453, 9.615, 18.796]]}, "structure_after_r2SCAN": {"cell_angstrom": [10.5, 10.5, 30.0], "elements": "O O Si O O O O Si O O O Si O O O Si O Si Si O O O O O O O Si O Si Si O O O Si O O Si O Si O Si O O O O Si O O Si O Si O O O O Si O O Si O O Si Si O O Si Si O Si Si O O O Hf O Hf O Hf Hf Hf Hf Hf O O O O O Hf O O O O O O O Hf O Hf O Hf O Hf O O Hf O Hf O Hf O O O Hf O O O O Hf O O O O O Hf O Hf Hf O O O Hf O Hf O O O O Hf O Hf O O O O O O O O V O Y O V O O V O O O O V O O V O O V O Y O", "tags": "01110110011110011111010011011001010100000110011000001100011110110000110111122212122222121112121122212221112212111122212212121121121111112222212111111111111111111111111111", "positions_angstrom": [[8.967, 6.445, 8.352], [8.381, 10.397, 13.891], [8.357, 0.75, 15.27], [5.072, 6.729, 9.894], [9.405, 0.626, 8.238], [7.518, 7.233, 10.27], [9.46, 4.839, 10.57], [9.169, 3.607, 6.483], [5.308, 5.463, 5.524], [0.103, 5.939, 17.775], [5.323, 7.386, 12.234], [6.054, 7.766, 10.802], [3.202, 9.457, 12.661], [7.286, 8.563, 8.116], [1.901, 3.538, 7.765], [0.7, 2.004, 11.096], [7.141, 8.102, 14.323], [2.0, 4.294, 9.159], [8.966, 0.147, 9.694], [2.79, 9.777, 10.002], [4.008, 9.13, 7.605], [3.563, 4.724, 9.353], [6.119, 5.39, 7.957], [0.86, 5.498, 9.025], [4.746, 0.7, 11.488], [3.849, 1.491, 13.867], [3.455, 10.267, 8.6], [8.49, 4.456, 12.997], [3.01, 10.429, 11.46], [6.698, 5.622, 6.405], [3.082, 10.198, 5.443], [1.94, 1.114, 11.672], [2.336, 0.606, 7.776], [7.141, 9.459, 13.376], [7.866, 4.524, 6.058], [2.308, 4.976, 18.91], [9.377, 0.523, 6.611], [7.292, 7.122, 6.049], [1.704, 3.716, 6.162], [3.676, 7.601, 5.309], [1.979, 0.696, 6.182], [9.728, 7.498, 19.815], [4.484, 7.571, 14.728], [3.804, 6.419, 7.489], [4.608, 0.813, 9.123], [1.854, 5.312, 13.803], [5.795, 10.409, 13.776], [8.884, 2.026, 6.159], [8.414, 7.812, 9.026], [9.402, 3.874, 8.068], [4.685, 5.792, 8.68], [0.396, 0.261, 6.034], [1.444, 3.144, 10.187], [2.319, 3.914, 14.481], [2.661, 4.949, 5.6], [9.754, 5.168, 8.973], [0.123, 4.007, 5.801], [0.571, 5.262, 12.802], [5.192, 1.262, 13.01], [3.096, 6.05, 13.066], [5.462, 9.126, 10.069], [7.172, 8.71, 6.482], [9.839, 4.4, 12.108], [7.342, 0.58, 9.963], [8.358, 9.813, 6.113], [4.127, 9.036, 5.988], [3.829, 6.07, 5.906], [2.122, 2.226, 5.606], [4.618, 6.543, 13.38], [5.762, 0.181, 10.115], [5.762, 9.239, 5.816], [9.3, 9.034, 9.653], [7.672, 5.62, 15.468], [3.179, 2.538, 15.589], [3.664, 3.127, 17.636], [3.592, 9.905, 23.082], [0.091, 6.024, 24.562], [1.84, 2.069, 24.186], [3.439, 8.84, 19.043], [7.088, 4.661, 23.092], [5.255, 6.286, 20.386], [1.841, 7.321, 24.19], [8.831, 6.071, 22.611], [7.093, 8.469, 24.617], [8.828, 0.82, 22.599], [0.09, 8.467, 24.613], [7.348, 1.873, 20.348], [0.09, 4.658, 23.088], [7.081, 9.96, 21.02], [8.637, 7.641, 17.385], [7.722, 2.261, 15.118], [5.343, 8.791, 22.802], [4.919, 7.416, 18.599], [1.839, 6.07, 22.607], [3.402, 8.548, 16.916], [8.733, 5.878, 20.48], [7.088, 3.216, 24.615], [7.09, 9.907, 23.083], [8.837, 3.545, 22.799], [6.79, 3.509, 19.378], [8.839, 8.791, 22.799], [0.089, 9.906, 23.084], [7.085, 0.774, 24.557], [0.175, 5.081, 20.848], [6.963, 8.582, 18.479], [1.648, 7.7, 19.138], [8.836, 2.07, 24.185], [5.338, 3.544, 22.801], [1.672, 0.827, 20.399], [5.342, 6.073, 22.609], [2.242, 2.684, 19.926], [3.538, 10.314, 20.82], [6.897, 3.905, 14.004], [0.112, 10.15, 21.01], [3.592, 0.771, 24.556], [1.842, 3.541, 22.796], [0.09, 3.214, 24.608], [8.851, 0.457, 20.306], [5.337, 0.821, 22.597], [3.591, 8.466, 24.613], [6.948, 4.873, 21.009], [1.84, 8.791, 22.798], [5.363, 9.915, 18.917], [5.342, 7.32, 24.195], [9.739, 0.683, 16.042], [2.007, 6.206, 20.493], [5.338, 2.067, 24.186], [8.641, 4.377, 19.121], [7.105, 9.1, 11.861], [0.082, 0.774, 24.555], [5.512, 0.673, 20.48], [6.19, 2.472, 12.793], [0.854, 0.755, 17.122], [5.338, 3.07, 15.41], [3.622, 7.526, 20.705], [9.531, 7.596, 14.943], [7.087, 6.024, 24.573], [8.839, 7.321, 24.195], [3.587, 3.213, 24.615], [3.59, 4.658, 23.09], [1.837, 0.818, 22.603], [5.209, 4.797, 19.005], [3.59, 6.023, 24.564], [3.63, 4.95, 20.99], [1.228, 2.671, 17.034], [1.435, 6.285, 15.09], [2.191, 0.73, 15.709], [10.04, 0.956, 10.602], [-0.128, 7.483, 18.211], [7.142, 0.192, 16.231], [0.393, 3.734, 18.73], [1.366, 8.93, 14.421], [6.088, 1.705, 16.303], [6.372, 7.737, 16.675], [4.076, 5.758, 16.61], [3.611, 3.688, 19.171], [0.559, 8.646, 16.963], [5.531, 5.278, 13.741], [4.642, 0.873, 16.436], [4.879, 2.518, 19.974], [0.669, 7.826, 15.353], [6.62, 2.44, 17.732], [7.126, 7.174, 19.944], [7.886, 7.227, 15.645], [10.402, 2.869, 12.201], [2.079, 10.44, 18.651], [4.568, 7.257, 16.561], [10.39, 1.561, 19.294], [3.554, 9.767, 14.726], [8.421, 9.903, 18.759]]}, "run_times": ["melt and quench of 2 cells with the learned potential PET-MAD, 64 runs (170 atoms): 2,615 to 6,395 s each on 4 vCPUs (AMD EPYC, Intel Xeon).", "r²SCAN relaxation, 128 runs (170 atoms): 99 to 728 s each on 16 vCPUs (AMD EPYC, Intel Xeon).", "HSE06 single point, 4 runs (170 atoms): 606 to 1,028 s each on 16 vCPUs (AMD EPYC, Intel Xeon)."]}